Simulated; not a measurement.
{"formula": "Y3Ir8Zn", "space_group": "R3m", "property": "relaxed structure and formation energy", "method": {"name": "r²SCAN", "program": "our DFT code", "known_error": "On alloys and other crystals with few anions or none in our tests, it missed measured formation enthalpies by 0.05 eV per atom and volumes by 1.5% on average. Its competing phases and elements may have used any of our builds. Put on one zero, their energies agreed within 0.13 meV per atom in nine of ten, but about one magnetic run in fifty ended in another state."}, "notes": ["A learned potential took the relaxation's first steps, and DFT finished it. No distortion of lower symmetry was looked for, except any that an order of spins or orbitals brings, so the crystal may be unstable against one.", "The values with spin–orbit coupling rest on a further run, with no atom moved. All the others leave it out. In our tests on six compounds, our DFT code and VASP differed by 0.01 eV per atom on average in the coupling's effect on the formation energy.", "The hull is built from a list of measured and predicted phases of these elements, in the same method. Most of those were relaxed by a learned potential and then loosely by DFT, which in a few left the potential's cell as it was.", "In our tests the cohesive energies of 22 transition metals missed by 0.4 eV per atom on average, and a compound carries its elements' errors in proportion.", "The states at the Fermi level are averaged over about 0.1 eV.", "A label such as Y1 counts that element's sites, in the structure's order.", "The formation energy is relative to hcp Y (ferromagnetic in r²SCAN, unlike the real metal; the moments lower that metal by about 40 meV per Y atom), fcc Ir and hcp Zn.", "Our list of phases has no other structure of this formula, so none was compared."], "values": {"formation_energy_eV_per_atom": -0.626, "energy_above_hull_meV_per_atom": 69, "cohesive_energy_eV_per_atom": 6.53, "band_gap_eV": 0.0, "states_at_fermi_level_per_eV_per_atom": 0.9, "unenhanced_sommerfeld_coefficient_mJ_per_K2_per_mol_of_atoms": 2.13, "density_g_per_cm3": 14.85, "volume_Å3_per_atom": 17.42, "magnetic_order": "none", "formation_energy_with_spin_orbit_eV_per_atom": -0.638, "band_gap_with_spin_orbit_eV": 0.0, "states_at_fermi_level_with_spin_orbit_per_eV_per_atom": 0.86, "dimensions_of_bonding": 3, "is_polar": true, "nearest_neighbours_Å": {"Ir–Ir": 2.61, "Ir–Zn": 2.83, "Y–Ir": 3.0}, "neighbours": {"Y1": "12 Ir (3 at 3.00, 3 at 3.09 and 6 at 3.14 Å), 3 Zn at 3.13 Å and 1 Y at 3.33 Å", "Y2": "12 Ir (3 at 3.10 and 9 at 3.11 Å) and 4 Y (3 at 3.32 and 1 at 3.33 Å)", "Y3": "12 Ir (6 at 3.00, 3 at 3.15 and 3 at 3.29 Å), 1 Zn at 3.31 Å and 3 Y at 3.32 Å", "Ir1": "6 Ir (3 at 2.61 and 3 at 2.65 Å), 3 Zn at 3.06 Å and 3 Y at 3.09 Å [distorted icosahedron]", "Ir2": "6 Ir (3 at 2.64 and 3 at 2.66 Å) and 6 Y (3 at 3.10 and 3 at 3.15 Å) [icosahedron]", "Ir3": "6 Ir (3 at 2.64 and 3 at 2.65 Å), 1 Zn at 2.83 Å and 5 Y (2 at 3.11, 2 at 3.14 and 1 at 3.29 Å) [icosahedron]", "Ir4": "6 Ir at 2.61 to 2.66 Å, 4 Y (3 at 3.00 and 1 at 3.11 Å) and 2 Zn at 3.25 Å [icosahedron]", "Zn": "12 Ir (3 at 2.83, 3 at 3.06 and 6 at 3.25 Å) and 4 Y (3 at 3.13 and 1 at 3.31 Å)"}, "lowest_mixture_of_other_formulas": [{"formula": "YIr2", "space_group": "Fd-3m", "share_of_atoms": 0.75, "formation_energy_eV_per_atom": -0.872, "structure_is_from": "the Materials Project"}, {"formula": "Ir3Zn", "space_group": "Imm2", "share_of_atoms": 0.167, "formation_energy_eV_per_atom": -0.122, "structure_is_from": "OQMD"}, {"formula": "IrZn", "space_group": "C2/m", "share_of_atoms": 0.083, "formation_energy_eV_per_atom": -0.24, "structure_is_from": "OQMD"}], "energy_above_that_mixture_meV_per_atom": 69}, "structure": {"cell": {"a": 5.294, "c": 25.846}, "sites": [["Y", "3a", 0, 0, 0], ["Y", "3a", 0, 0, 0.1287], ["Y", "3a", 0, 0, 0.5119], ["Ir", "3a", 0, 0, 0.3152], ["Ir", "3a", 0, 0, 0.8157], ["Ir", "9b", 0.1664, 0.8336, 0.3989], ["Ir", "9b", 0.1665, 0.8335, 0.9002], ["Zn", "3a", 0, 0, 0.6399]], "relaxed_in": "r²SCAN", "before_relaxation": {"source": "a calculated one from the Alexandria database", "space_group": "R3m", "cell": {"a": 5.329, "c": 26.061}, "sites": [["Y", "3a", 0, 0, 0], ["Y", "3a", 0, 0, 0.1285], ["Y", "3a", 0, 0, 0.5108], ["Ir", "3a", 0, 0, 0.3155], ["Ir", "3a", 0, 0, 0.8158], ["Ir", "9b", 0.1667, 0.8333, 0.399], ["Ir", "9b", 0.1666, 0.8334, 0.9001], ["Zn", "3a", 0, 0, 0.6368]]}}, "notes_on_the_results": {"notes": ["No lower state came from starting with parallel or opposed spins."]}, "run_times": {"relaxation_and_ground_state": ["The learned potential PET-MAD, first guess at the structure, which DFT may not use (12 atoms): 15 s on 4 vCPUs (Intel Xeon).", "Our DFT code, r²SCAN single point, 21 runs (12 atoms): from 15 s (49 k-points, spin-polarised) to 87 s (196 k-points, spin-polarised, light settings) on 4 vCPUs, summing to 12 min.", "Our DFT code, r²SCAN single point, 3 runs (12 atoms, 196 k-points, spin-polarised, light settings): 16 to 25 s each on 16 vCPUs (AMD EPYC), summing to 65 s.", "Our DFT code, r²SCAN relaxation (12 atoms, 196 k-points, 5 steps): 8 s on 16 vCPUs (AMD EPYC).", "Our DFT code, r²SCAN single point with band energies (12 atoms, 256 k-points, bands at 150 k-points): 18 s on 16 vCPUs (AMD EPYC).", "Our DFT code, r²SCAN single point with density of states (12 atoms, 108 k-points, 864-point k-mesh for the density of states): 11 s on 16 vCPUs (AMD EPYC).", "Our DFT code, r²SCAN+SOC single point with density of states (12 atoms, 108 k-points, 864-point k-mesh for the density of states): 34 s on 16 vCPUs (AMD EPYC).", "Together these used 87 vCPU-minutes."]}}